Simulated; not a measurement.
{"material": "TiAl₃ on SiGe(110)", "family": "metallic compounds on silicon and germanium", "design": {"semiconductor": "SiGe", "face": "(110)", "contact": "TiAl3"}, "name": "TiAl₃ on SiGe(110)", "semiconductor": "SiGe", "semiconductor_face": "(110)", "contact": "TiAl3", "contact_structure": "D0₂₂", "contact_space_group": "I4/mmm", "spin": "none, so any magnetic order is left out", "terminating_element": null, "segregated_element": null, "method": "Periodic cells of alternating semiconductor and contact, each with two interfaces and its own orientation of the contact, which takes the strain. The learned potential PET-MAD chose each cell's endings and arrangement. Our DFT code then relaxed all but the semiconductor's middle in r²SCAN (PAW, 480 eV). A barrier joins r²SCAN's Fermi level to the bulk's HSE06 band edges through the electrostatic potential in that middle, with spin–orbit coupling in the valence edge. It and the interface energy are means of the cell's two interfaces. The interface energy is against the bulk semiconductor and the strained contact, whose strain energy is the learned potential's, at the chemical potentials given, which are in the middle of any range that is left free, and against the pure element for any added atoms. That with no reservoir has each cell at the potentials that favour it least, of those that the two crystals allow. A relaxation has settled once its forces are under 0.12 eV/Å and the next step promises under 0.03 eV, or once they are under 0.35 eV/Å and two steps have gained under 0.03 eV.", "check_against_measurements": {"summary": "This method failed its comparison with measurements on such contacts. Against published barriers of 12 compound contacts on Si and Ge, half of them sputtered nitrides and most with one reading, it was 0.30 eV off (root mean square). The difference between two contacts was 0.36 eV off, which is worse than the 0.26 eV of predicting none, and had the right sign in only 7 of 18 pairs that differ by 0.2 eV or more. Three of the nitrides, including the worst miss, had an amorphous layer at the interface, which the calculation lacks, but it fails without them too. SiGe and interface energies are unchecked. So these values are this method's, and aren't known to be a real contact's.", "properties": {}}, "notes": ["every interface is clean and at 0 K; the search lets the outer 3 to 4 Å of each crystal mix, which for a reactive metal can take up most or all of the contact, as that may be only 11 Å thick", "the search is short and can miss the lowest arrangement, and the barriers have no image lowering or band bending", "the k-mesh is shifted to leave out the zone's centre, so states at a band's very edge aren't sampled; a negative barrier means that the Fermi level lies in the band, and its size is rough", "VASP supplied the band edges' small steps from the k-mesh to the true extrema, and the spin–orbit shift", "SiGe is an ordered crystal, which stands for the alloy with equal parts"], "caution": "Some of these results are doubtful; see the notes after them.", "electron_barrier_eV": 0.5, "hole_barrier_eV": 0.53, "hse06_band_gap_eV": 1.03, "interface_energy_J_per_m2": 0.97, "interface_energy_with_no_reservoir_J_per_m2": 1.29, "values_are": "means over the cells", "cells_without_a_result": 0, "barrier_standard_error_eV": 0.08, "barrier_standard_error_is": "from the 0.14 eV by which such a contact's cells usually scatter", "chemical_potentials_against_the_elements_eV": {"Si": 0.01, "Ge": 0.01, "Ti": -0.89, "Al": -0.29}, "cells": [{"contact_face": "(112)", "contact_strains_percent": [3.2, 2.5], "area_angstrom2": 87.0, "formula": "Al53Ge53Si52Ti18", "electron_barrier_eV": 0.56, "hole_barrier_eV": 0.48, "interface_energy_J_per_m2": 0.98, "k_mesh": [6, 2, 1], "largest_force_eV_per_angstrom": 0.096, "relaxation_settled": true, "thickest_mixed_layer_angstrom": 0.4, "contact_atoms": 71, "contact_atoms_over_3.6_angstrom_from_the_semiconductors": 45, "structure_from_the_learned_potential": {"lattice_angstrom": [[0.0, 5.545, 0.0], [-15.682, 0.0, 0.0], [-2.741, -2.682, 39.322]], "species": ["Al", "Al", "Al", "Al", "Al", "Al", "Al", "Al", "Al", "Ti", "Ti", "Ti", "Al", "Al", "Al", "Al", "Ti", "Al", "Al", "Ti", "Ti", "Al", "Al", "Al", "Si", "Si", "Si", "Ge", "Si", "Ge", "Ge", "Ge", "Ge", "Ge", "Ge", "Si", "Si", "Si", "Si", "Ge", "Si", "Si", "Si", "Ge", "Si", "Ge", "Ge", "Ge", "Si", "Si", "Si", "Si", "Ge", "Ge", "Ge", "Ge", "Si", "Si", "Si", "Si", "Ge", "Ge", "Ge", "Ge", "Si", "Si", "Si", "Si", "Ge", "Ge", "Ge", "Ge", "Si", "Si", "Si", "Si", "Ge", "Ge", "Ge", "Ge", "Si", "Si", "Si", "Si", "Ge", "Ge", "Ge", "Ge", "Si", "Si", "Si", "Si", "Ge", "Ge", "Ge", "Ge", "Si", "Si", "Si", "Si", "Ge", "Ge", "Ge", "Ge", "Ge", "Ge", "Ge", "Ge", "Si", "Si", "Si", "Si", "Ge", "Si", "Si", "Si", "Si", "Ge", "Ge", "Ge", "Ge", "Ge", "Si", "Ge", "Ge", "Si", "Ge", "Si", "Al", "Al", "Al", "Ti", "Ti", "Al", "Ti", "Al", "Al", "Al", "Al", "Si", "Ti", "Ti", "Ti", "Al", "Al", "Al", "Al", "Al", "Al", "Al", "Al", "Al", "Al", "Al", "Al", "Al", "Al", "Al", "Al", "Al", "Al", "Ti", "Ti", "Ti", "Al", "Al", "Al", "Al", "Al", "Al", "Al", "Al", "Al", "Ti", "Ti", "Ti"], "cartesian_positions_angstrom": [[-15.41, 1.995, -16.321], [-15.418, 4.748, -16.314], [-12.781, 3.324, -16.323], [-2.329, 3.382, -16.336], [-4.956, 2.063, -16.265], [-4.94, 4.82, -16.265], [-10.183, 2.001, -16.246], [-10.199, 4.752, -16.248], [-7.553, 3.459, -16.268], [-2.29, 0.611, -16.212], [-12.766, 0.56, -16.189], [-7.527, 0.684, -16.153], [-13.908, 4.667, -14.147], [-13.914, 1.9, -14.091], [-3.36, 2.038, -14.092], [-3.428, 4.814, -14.079], [-0.851, 3.346, -14.093], [-8.704, 2.073, -14.042], [-8.64, 4.844, -14.031], [-11.398, 3.292, -13.98], [-6.051, 3.539, -13.975], [-0.694, 0.607, -13.96], [-11.224, 0.525, -13.895], [-5.933, 0.782, -13.883], [-2.039, 2.632, -11.902], [-13.608, 2.88, -11.849], [-9.768, 2.753, -11.837], [0.009, 4.284, -11.862], [-5.959, 2.534, -11.73], [-4.011, 4.049, -11.733], [-11.677, 4.38, -11.724], [-7.798, 4.162, -11.718], [-13.7, 1.436, -9.87], [-1.961, 1.351, -9.874], [-9.784, 1.411, -9.829], [-15.662, 5.57, -9.863], [-3.933, 5.508, -9.824], [-7.838, 5.543, -9.777], [-11.74, 0.061, -9.735], [-5.878, 1.335, -9.703], [-1.951, 2.752, -7.896], [-13.725, 2.767, -7.865], [-9.794, 2.771, -7.849], [-15.676, 4.16, -7.891], [-5.874, 2.794, -7.807], [-3.899, 4.154, -7.844], [-7.846, 4.161, -7.821], [-11.76, 4.148, -7.825], [-11.766, 0.004, -5.877], [-7.842, 0.008, -5.871], [-3.905, 0.001, -5.884], [-0.002, -0.011, -5.903], [-13.728, 1.386, -5.891], [-9.803, 1.387, -5.883], [-5.871, 1.38, -5.87], [-1.947, 1.394, -5.899], [-9.802, 2.772, -3.921], [-5.881, 2.772, -3.921], [-1.96, 2.772, -3.921], [-13.722, 2.772, -3.921], [-11.762, 4.158, -3.921], [-7.841, 4.158, -3.921], [-3.921, 4.158, -3.921], [0.0, 4.158, -3.921], [-7.841, 0.0, -1.96], [-3.921, 0.0, -1.96], [0.0, 0.0, -1.96], [-11.762, 0.0, -1.96], [-9.802, 1.386, -1.96], [-5.881, 1.386, -1.96], [-1.96, 1.386, -1.96], [-13.722, 1.386, -1.96], [-5.881, 2.772, 0.0], [-1.96, 2.772, 0.0], [-13.722, 2.772, 0.0], [-9.802, 2.772, 0.0], [-7.841, 4.158, 0.0], [-3.921, 4.158, 0.0], [0.0, 4.158, 0.0], [-11.762, 4.158, 0.0], [-3.921, 0.0, 1.96], [0.0, 0.0, 1.96], [-11.762, 0.0, 1.96], [-7.841, 0.0, 1.96], [-5.881, 1.386, 1.96], [-1.96, 1.386, 1.96], [-13.722, 1.386, 1.96], [-9.802, 1.386, 1.96], [-1.96, 2.772, 3.921], [-13.722, 2.772, 3.921], [-9.802, 2.772, 3.921], [-5.881, 2.772, 3.921], [-3.921, 4.158, 3.921], [0.0, 4.158, 3.921], [-11.762, 4.158, 3.921], [-7.841, 4.158, 3.921], [-0.004, -0.003, 5.884], [-11.764, -0.01, 5.895], [-7.853, 0.003, 5.881], [-3.923, 0.007, 5.873], [-1.961, 1.386, 5.888], [-13.722, 1.38, 5.887], [-9.809, 1.389, 5.894], [-5.887, 1.386, 5.875], [-0.011, 4.133, 7.833], [-3.916, 4.168, 7.83], [-11.763, 4.135, 7.86], [-7.86, 4.165, 7.846], [-5.891, 2.8, 7.815], [-13.728, 2.754, 7.865], [-1.978, 2.762, 7.864], [-9.8, 2.751, 7.882], [-5.894, 1.344, 9.715], [-0.03, 5.576, 9.754], [-11.775, 5.559, 9.805], [-3.93, 5.551, 9.788], [-7.843, 5.519, 9.828], [-13.743, 1.377, 9.834], [-9.809, 1.368, 9.864], [-1.974, 1.409, 9.857], [-3.975, 4.146, 11.716], [-7.779, 4.07, 11.74], [-5.835, 2.563, 11.736], [-0.092, 4.419, 11.789], [-11.688, 4.36, 11.835], [-9.767, 2.671, 11.889], [-13.776, 2.844, 11.874], [-1.994, 2.743, 11.88], [-5.936, 0.857, 13.87], [-0.714, 0.596, 13.915], [-11.185, 0.641, 13.942], [-5.822, 3.615, 13.977], [-0.444, 3.354, 14.033], [-3.26, 4.938, 14.031], [-11.121, 3.38, 14.087], [-8.466, 4.883, 14.059], [-8.548, 2.1, 14.076], [-3.193, 2.166, 14.063], [-13.682, 4.824, 14.154], [-13.599, 2.006, 14.166], [-14.8, 0.7, 16.166], [-4.36, 0.771, 16.157], [-9.613, 0.692, 16.203], [-6.961, 4.899, 16.251], [-6.946, 2.144, 16.248], [-1.698, 4.843, 16.253], [-1.704, 2.096, 16.257], [-4.338, 3.548, 16.274], [-9.567, 3.463, 16.314], [-12.162, 4.84, 16.319], [-12.173, 2.082, 16.347], [-14.788, 3.461, 16.36], [-2.866, 0.717, 18.482], [-8.089, 0.728, 18.503], [-13.323, 0.688, 18.529], [-0.224, 2.068, 18.532], [-5.458, 2.11, 18.503], [-10.671, 2.086, 18.57], [-0.227, 4.871, 18.529], [-5.461, 4.903, 18.509], [-10.679, 4.88, 18.559], [-13.273, 3.463, 18.574], [-2.818, 3.487, 18.518], [-8.053, 3.503, 18.545], [-1.314, 3.462, 20.796], [-6.539, 3.504, 20.806], [-11.76, 3.485, 20.844], [-14.408, 4.835, 20.796], [-3.959, 4.86, 20.758], [-9.183, 4.884, 20.81], [-14.414, 2.085, 20.802], [-3.963, 2.11, 20.758], [-9.179, 2.128, 20.81], [-11.814, 0.712, 20.805], [-1.356, 0.692, 20.753], [-6.586, 0.734, 20.765]]}, "structure_relaxed_in_r2scan": {"lattice_angstrom": [[0.0, 5.545, 0.0], [-15.682, 0.0, 0.0], [-2.794, -2.677, 39.248]], "species": ["Al", "Al", "Al", "Al", "Al", "Al", "Al", "Al", "Al", "Ti", "Ti", "Ti", "Al", "Al", "Al", "Al", "Ti", "Al", "Al", "Ti", "Ti", "Al", "Al", "Al", "Si", "Si", "Si", "Ge", "Si", "Ge", "Ge", "Ge", "Ge", "Ge", "Ge", "Si", "Si", "Si", "Si", "Ge", "Si", "Si", "Si", "Ge", "Si", "Ge", "Ge", "Ge", "Si", "Si", "Si", "Si", "Ge", "Ge", "Ge", "Ge", "Si", "Si", "Si", "Si", "Ge", "Ge", "Ge", "Ge", "Si", "Si", "Si", "Si", "Ge", "Ge", "Ge", "Ge", "Si", "Si", "Si", "Si", "Ge", "Ge", "Ge", "Ge", "Si", "Si", "Si", "Si", "Ge", "Ge", "Ge", "Ge", "Si", "Si", "Si", "Si", "Ge", "Ge", "Ge", "Ge", "Si", "Si", "Si", "Si", "Ge", "Ge", "Ge", "Ge", "Ge", "Ge", "Ge", "Ge", "Si", "Si", "Si", "Si", "Ge", "Si", "Si", "Si", "Si", "Ge", "Ge", "Ge", "Ge", "Ge", "Si", "Ge", "Ge", "Si", "Ge", "Si", "Al", "Al", "Al", "Ti", "Ti", "Al", "Ti", "Al", "Al", "Al", "Al", "Si", "Ti", "Ti", "Ti", "Al", "Al", "Al", "Al", "Al", "Al", "Al", "Al", "Al", "Al", "Al", "Al", "Al", "Al", "Al", "Al", "Al", "Al", "Ti", "Ti", "Ti", "Al", "Al", "Al", "Al", "Al", "Al", "Al", "Al", "Al", "Ti", "Ti", "Ti"], "cartesian_positions_angstrom": [[-15.336, 1.977, -16.306], [-15.366, 4.742, -16.306], [-12.691, 3.311, -16.328], [-2.236, 3.359, -16.257], [-4.872, 2.062, -16.205], [-4.872, 4.83, -16.211], [-10.133, 1.973, -16.222], [-10.134, 4.734, -16.226], [-7.467, 3.466, -16.213], [-2.216, 0.592, -16.191], [-12.698, 0.541, -16.23], [-7.46, 0.696, -16.145], [-13.796, 4.637, -14.21], [-13.813, 1.843, -14.13], [-3.208, 1.998, -14.021], [-3.325, 4.783, -14.046], [-0.663, 3.285, -14.016], [-8.664, 2.107, -14.02], [-8.544, 4.876, -14.019], [-11.316, 3.266, -14.004], [-5.98, 3.574, -13.931], [-0.587, 0.52, -13.933], [-11.115, 0.5, -13.938], [-5.848, 0.82, -13.854], [-2.098, 2.63, -11.806], [-13.736, 2.887, -11.896], [-9.768, 2.803, -11.798], [-0.162, 4.279, -11.756], [-5.968, 2.59, -11.674], [-4.023, 4.073, -11.712], [-11.739, 4.358, -11.76], [-7.801, 4.194, -11.702], [-13.77, 1.438, -9.897], [-2.014, 1.341, -9.808], [-9.819, 1.417, -9.836], [-15.72, 5.565, -9.775], [-3.981, 5.51, -9.791], [-7.864, 5.563, -9.76], [-11.787, 0.074, -9.773], [-5.909, 1.353, -9.678], [-1.985, 2.758, -7.86], [-13.742, 2.766, -7.876], [-9.824, 2.782, -7.858], [-15.698, 4.142, -7.843], [-5.903, 2.804, -7.79], [-3.933, 4.154, -7.822], [-7.873, 4.169, -7.82], [-11.791, 4.165, -7.854], [-11.774, -0.001, -5.884], [-7.861, 0.008, -5.869], [-3.922, 0.005, -5.874], [-0.008, -0.004, -5.886], [-13.731, 1.388, -5.897], [-9.82, 1.396, -5.89], [-5.892, 1.38, -5.866], [-1.963, 1.391, -5.885], [-9.802, 2.772, -3.921], [-5.881, 2.772, -3.921], [-1.96, 2.772, -3.921], [-13.722, 2.772, -3.921], [-11.762, 4.158, -3.921], [-7.841, 4.158, -3.921], [-3.921, 4.158, -3.921], [0.0, 4.158, -3.921], [-7.841, 0.0, -1.96], [-3.921, 0.0, -1.96], [0.0, 0.0, -1.96], [-11.762, 0.0, -1.96], [-9.802, 1.386, -1.96], [-5.881, 1.386, -1.96], [-1.96, 1.386, -1.96], [-13.722, 1.386, -1.96], [-5.881, 2.772, 0.0], [-1.96, 2.772, 0.0], [-13.722, 2.772, 0.0], [-9.802, 2.772, 0.0], [-7.841, 4.158, 0.0], [-3.921, 4.158, 0.0], [0.0, 4.158, 0.0], [-11.762, 4.158, 0.0], [-3.921, 0.0, 1.96], [0.0, 0.0, 1.96], [-11.762, 0.0, 1.96], [-7.841, 0.0, 1.96], [-5.881, 1.386, 1.96], [-1.96, 1.386, 1.96], [-13.722, 1.386, 1.96], [-9.802, 1.386, 1.96], [-1.96, 2.772, 3.921], [-13.722, 2.772, 3.921], [-9.802, 2.772, 3.921], [-5.881, 2.772, 3.921], [-3.921, 4.158, 3.921], [0.0, 4.158, 3.921], [-11.762, 4.158, 3.921], [-7.841, 4.158, 3.921], [0.006, -0.004, 5.89], [-11.757, -0.004, 5.884], [-7.84, 0.004, 5.875], [-3.907, 0.007, 5.872], [-1.948, 1.395, 5.892], [-13.719, 1.383, 5.894], [-9.798, 1.387, 5.881], [-5.873, 1.385, 5.871], [0.014, 4.152, 7.857], [-3.9, 4.175, 7.829], [-11.748, 4.127, 7.828], [-7.836, 4.161, 7.827], [-5.868, 2.806, 7.801], [-13.711, 2.761, 7.874], [-1.954, 2.777, 7.866], [-9.778, 2.755, 7.853], [-5.874, 1.368, 9.703], [0.001, 5.604, 9.776], [-11.726, 5.552, 9.748], [-3.917, 5.576, 9.77], [-7.802, 5.517, 9.799], [-13.686, 1.388, 9.865], [-9.766, 1.351, 9.807], [-1.956, 1.427, 9.857], [-3.987, 4.202, 11.71], [-7.791, 4.097, 11.728], [-5.839, 2.627, 11.692], [-0.078, 4.421, 11.809], [-11.557, 4.324, 11.754], [-9.713, 2.638, 11.815], [-13.725, 2.857, 11.927], [-2.006, 2.818, 11.825], [-5.997, 0.89, 13.877], [-0.807, 0.579, 13.963], [-11.23, 0.57, 13.932], [-5.854, 3.642, 13.946], [-0.475, 3.334, 14.046], [-3.321, 4.97, 14.024], [-11.264, 3.323, 14.011], [-8.501, 4.862, 14.049], [-8.642, 2.071, 14.036], [-3.186, 2.209, 14.043], [-13.734, 4.798, 14.205], [-13.652, 2.003, 14.234], [-14.824, 0.695, 16.208], [-4.375, 0.785, 16.162], [-9.63, 0.676, 16.207], [-6.972, 4.909, 16.222], [-6.973, 2.144, 16.214], [-1.72, 4.829, 16.252], [-1.708, 2.077, 16.248], [-4.384, 3.554, 16.236], [-9.623, 3.445, 16.251], [-12.166, 4.829, 16.333], [-12.184, 2.057, 16.346], [-14.845, 3.462, 16.373], [-2.895, 0.712, 18.467], [-8.091, 0.718, 18.49], [-13.326, 0.675, 18.532], [-0.229, 2.061, 18.516], [-5.473, 2.116, 18.471], [-10.664, 2.084, 18.542], [-0.237, 4.858, 18.511], [-5.47, 4.896, 18.478], [-10.666, 4.862, 18.537], [-13.278, 3.444, 18.558], [-2.852, 3.48, 18.479], [-8.077, 3.497, 18.499], [-1.33, 3.455, 20.737], [-6.545, 3.495, 20.769], [-11.741, 3.478, 20.802], [-14.404, 4.821, 20.752], [-3.963, 4.862, 20.725], [-9.164, 4.89, 20.789], [-14.399, 2.068, 20.76], [-3.97, 2.095, 20.721], [-9.163, 2.122, 20.783], [-11.781, 0.701, 20.78], [-1.354, 0.682, 20.711], [-6.562, 0.727, 20.754]]}}, {"contact_face": "(001)", "contact_strains_percent": [2.5, -3.3], "area_angstrom2": 87.0, "formula": "Al62Ge52Si52Ti24", "electron_barrier_eV": 0.51, "hole_barrier_eV": 0.53, "interface_energy_J_per_m2": 1.04, "rough_electron_barriers_at_the_semiconductors_upper_and_lower_faces_from_the_field_in_its_middle_eV": [0.31, 0.71], "k_mesh": [4, 2, 1], "largest_force_eV_per_angstrom": 0.071, "relaxation_settled": true, "thickest_mixed_layer_angstrom": 2.1, "contact_atoms": 86, "contact_atoms_over_3.6_angstrom_from_the_semiconductors": 56, "structure_from_the_learned_potential": {"lattice_angstrom": [[7.841, 0.0, 0.0], [0.0, 11.089, 0.0], [2.924, 2.579, 40.723]], "species": ["Al", "Al", "Al", "Al", "Al", "Al", "Al", "Al", "Al", "Al", "Al", "Al", "Al", "Al", "Al", "Ti", "Ti", "Si", "Al", "Ti", "Ti", "Al", "Ti", "Ti", "Si", "Ge", "Ge", "Al", "Si", "Si", "Ge", "Ge", "Ge", "Ge", "Si", "Si", "Ge", "Ge", "Si", "Si", "Si", "Si", "Ge", "Ge", "Si", "Si", "Ge", "Ge", "Si", "Si", "Si", "Si", "Ge", "Ge", "Ge", "Ge", "Si", "Si", "Si", "Si", "Ge", "Ge", "Ge", "Ge", "Si", "Si", "Si", "Si", "Ge", "Ge", "Ge", "Ge", "Si", "Si", "Si", "Si", "Ge", "Ge", "Ge", "Ge", "Si", "Si", "Si", "Si", "Ge", "Ge", "Ge", "Ge", "Si", "Si", "Si", "Si", "Ge", "Ge", "Ge", "Ge", "Si", "Si", "Si", "Si", "Ge", "Ge", "Ge", "Ge", "Ge", "Ge", "Si", "Si", "Ge", "Ge", "Si", "Si", "Si", "Ge", "Si", "Ge", "Ge", "Si", "Si", "Ge", "Ge", "Ge", "Ge", "Ge", "Si", "Si", "Si", "Al", "Si", "Al", "Al", "Ti", "Ti", "Ti", "Ti", "Ti", "Ti", "Al", "Al", "Al", "Al", "Al", "Al", "Al", "Al", "Al", "Al", "Al", "Al", "Al", "Al", "Al", "Al", "Al", "Ti", "Ti", "Ti", "Ti", "Ti", "Ti", "Al", "Al", "Al", "Al", "Al", "Al", "Al", "Al", "Al", "Al", "Al", "Al", "Al", "Al", "Al", "Al", "Al", "Al", "Ti", "Ti", "Ti", "Ti", "Ti", "Ti", "Al", "Al", "Al", "Al", "Al", "Al"], "cartesian_positions_angstrom": [[1.972, 11.016, -16.168], [5.893, 11.01, -16.155], [3.936, 1.764, -16.15], [0.01, 1.764, -16.148], [5.893, 3.613, -16.093], [1.972, 3.603, -16.093], [3.934, 9.169, -16.051], [0.01, 9.169, -16.05], [1.972, 7.294, -16.02], [5.893, 7.311, -15.994], [3.928, 5.452, -16.001], [0.017, 5.452, -16.001], [5.893, 1.713, -14.067], [1.971, 9.232, -14.052], [5.893, 9.357, -13.992], [3.819, 11.118, -14.008], [0.126, 11.12, -14.005], [1.972, 1.793, -14.017], [5.893, 5.418, -13.921], [3.914, 3.493, -13.92], [0.032, 3.493, -13.92], [1.974, 5.439, -13.886], [3.961, 7.313, -13.725], [7.827, 7.311, -13.724], [5.893, 3.114, -11.978], [3.928, 9.531, -11.92], [0.012, 9.53, -11.918], [1.968, 3.079, -11.885], [1.97, 7.77, -11.86], [5.889, 7.838, -11.822], [7.808, 4.85, -11.818], [3.973, 4.842, -11.815], [5.889, 1.431, -10.061], [1.968, 1.398, -9.991], [3.927, 11.05, -9.978], [0.007, 11.051, -9.978], [1.968, 6.935, -9.63], [5.888, 6.959, -9.604], [7.839, 5.604, -9.608], [3.936, 5.603, -9.607], [5.885, 2.667, -7.93], [1.964, 2.655, -7.9], [-0.002, 9.795, -7.884], [3.934, 9.795, -7.883], [1.965, 8.424, -7.799], [5.886, 8.419, -7.767], [0.007, 4.046, -7.816], [3.923, 4.045, -7.815], [0.002, 0.017, -5.879], [0.004, 5.525, -5.898], [3.923, 0.017, -5.879], [3.922, 5.524, -5.898], [5.885, 6.93, -5.876], [5.885, 1.385, -5.891], [1.964, 6.94, -5.891], [1.964, 1.381, -5.872], [1.96, 2.772, -3.921], [1.96, 8.317, -3.921], [5.881, 2.772, -3.921], [5.881, 8.317, -3.921], [0.0, 9.703, -3.921], [0.0, 4.158, -3.921], [3.921, 9.703, -3.921], [3.921, 4.158, -3.921], [3.921, 5.545, -1.96], [3.921, 0.0, -1.96], [0.0, 5.545, -1.96], [0.0, 0.0, -1.96], [1.96, 1.386, -1.96], [1.96, 6.931, -1.96], [5.881, 1.386, -1.96], [5.881, 6.931, -1.96], [5.881, 8.317, 0.0], [5.881, 2.772, 0.0], [1.96, 8.317, 0.0], [1.96, 2.772, 0.0], [3.921, 4.158, 0.0], [3.921, 9.703, 0.0], [0.0, 4.158, 0.0], [0.0, 9.703, 0.0], [0.0, 0.0, 1.96], [0.0, 5.545, 1.96], [3.921, 0.0, 1.96], [3.921, 5.545, 1.96], [5.881, 6.931, 1.96], [5.881, 1.386, 1.96], [1.96, 6.931, 1.96], [1.96, 1.386, 1.96], [1.96, 2.772, 3.921], [1.96, 8.317, 3.921], [5.881, 2.772, 3.921], [5.881, 8.317, 3.921], [0.0, 9.703, 3.921], [0.0, 4.158, 3.921], [3.921, 9.703, 3.921], [3.921, 4.158, 3.921], [3.914, 5.547, 5.876], [3.913, -0.003, 5.892], [-0.0, 5.542, 5.891], [0.0, 0.002, 5.88], [1.965, 1.389, 5.89], [1.951, 6.932, 5.889], [5.886, 1.381, 5.883], [5.872, 6.925, 5.88], [3.962, 4.123, 7.809], [7.793, 9.672, 7.819], [5.812, 8.339, 7.824], [5.943, 2.791, 7.831], [0.062, 4.167, 7.866], [3.848, 9.71, 7.87], [1.916, 8.299, 7.868], [1.992, 2.755, 7.872], [3.867, 5.508, 9.762], [6.027, 6.979, 9.771], [0.04, 11.02, 9.791], [5.725, 1.442, 9.778], [1.996, 6.946, 9.85], [3.862, 11.032, 9.875], [0.014, 5.492, 9.872], [1.906, 1.427, 9.871], [3.147, 4.219, 11.786], [0.903, 9.889, 11.848], [7.142, 4.243, 11.857], [4.739, 9.989, 11.9], [6.601, 8.218, 11.903], [2.69, 7.97, 11.979], [4.975, 2.498, 11.987], [4.864, 6.215, 12.011], [1.067, 2.357, 12.011], [6.841, 0.666, 12.037], [6.923, 6.186, 13.828], [4.815, 8.073, 13.838], [1.062, 4.27, 13.85], [0.928, 8.092, 13.858], [4.974, 4.322, 13.876], [4.949, 0.668, 13.902], [0.918, 0.636, 13.907], [2.89, 6.179, 13.911], [2.973, 2.399, 13.967], [2.902, 9.968, 13.968], [6.897, 2.497, 14.13], [6.818, 9.891, 14.13], [0.987, 6.19, 16.006], [4.888, 6.191, 16.013], [2.946, 4.339, 16.044], [2.922, 8.04, 16.046], [0.965, 9.885, 16.068], [4.875, 9.887, 16.066], [0.996, 2.496, 16.077], [4.907, 2.5, 16.08], [6.872, 4.385, 16.069], [6.848, 7.999, 16.07], [2.935, 0.648, 16.099], [6.857, 0.648, 16.14], [6.861, 2.506, 18.206], [6.854, 9.872, 18.203], [6.86, 6.198, 18.188], [2.94, 2.498, 18.199], [2.936, 9.88, 18.195], [2.938, 6.197, 18.182], [0.975, 0.64, 18.247], [0.977, 8.034, 18.211], [0.981, 4.356, 18.211], [4.897, 0.641, 18.245], [4.892, 8.032, 18.21], [4.896, 4.356, 18.212], [6.855, 0.63, 20.349], [6.855, 8.045, 20.347], [6.857, 4.355, 20.333], [2.936, 0.631, 20.348], [2.935, 8.046, 20.345], [2.936, 4.354, 20.331], [0.976, 2.493, 20.356], [0.975, 9.878, 20.382], [0.977, 6.205, 20.363], [4.897, 2.493, 20.355], [4.896, 9.877, 20.379], [4.896, 6.206, 20.363], [4.898, 4.357, 22.47], [4.898, 0.618, 22.517], [4.897, 8.055, 22.542], [0.977, 4.353, 22.473], [0.977, 0.625, 22.525], [0.977, 8.05, 22.549], [6.856, 2.485, 22.452], [6.859, 9.878, 22.53], [6.857, 6.211, 22.486], [2.936, 2.485, 22.452], [2.933, 9.878, 22.529], [2.936, 6.211, 22.487]]}, "structure_relaxed_in_r2scan": {"lattice_angstrom": [[7.841, 0.0, 0.0], [0.0, 11.089, 0.0], [2.926, 2.585, 40.663]], "species": ["Al", "Al", "Al", "Al", "Al", "Al", "Al", "Al", "Al", "Al", "Al", "Al", "Al", "Al", "Al", "Ti", "Ti", "Si", "Al", "Ti", "Ti", "Al", "Ti", "Ti", "Si", "Ge", "Ge", "Al", "Si", "Si", "Ge", "Ge", "Ge", "Ge", "Si", "Si", "Ge", "Ge", "Si", "Si", "Si", "Si", "Ge", "Ge", "Si", "Si", "Ge", "Ge", "Si", "Si", "Si", "Si", "Ge", "Ge", "Ge", "Ge", "Si", "Si", "Si", "Si", "Ge", "Ge", "Ge", "Ge", "Si", "Si", "Si", "Si", "Ge", "Ge", "Ge", "Ge", "Si", "Si", "Si", "Si", "Ge", "Ge", "Ge", "Ge", "Si", "Si", "Si", "Si", "Ge", "Ge", "Ge", "Ge", "Si", "Si", "Si", "Si", "Ge", "Ge", "Ge", "Ge", "Si", "Si", "Si", "Si", "Ge", "Ge", "Ge", "Ge", "Ge", "Ge", "Si", "Si", "Ge", "Ge", "Si", "Si", "Si", "Ge", "Si", "Ge", "Ge", "Si", "Si", "Ge", "Ge", "Ge", "Ge", "Ge", "Si", "Si", "Si", "Al", "Si", "Al", "Al", "Ti", "Ti", "Ti", "Ti", "Ti", "Ti", "Al", "Al", "Al", "Al", "Al", "Al", "Al", "Al", "Al", "Al", "Al", "Al", "Al", "Al", "Al", "Al", "Al", "Ti", "Ti", "Ti", "Ti", "Ti", "Ti", "Al", "Al", "Al", "Al", "Al", "Al", "Al", "Al", "Al", "Al", "Al", "Al", "Al", "Al", "Al", "Al", "Al", "Al", "Ti", "Ti", "Ti", "Ti", "Ti", "Ti", "Al", "Al", "Al", "Al", "Al", "Al"], "cartesian_positions_angstrom": [[1.972, 11.028, -16.136], [5.894, 11.021, -16.132], [3.93, 1.755, -16.126], [0.016, 1.755, -16.126], [5.892, 3.591, -16.084], [1.973, 3.58, -16.084], [3.935, 9.166, -16.015], [0.01, 9.168, -16.016], [1.972, 7.297, -15.994], [5.892, 7.311, -15.974], [3.928, 5.452, -15.987], [0.016, 5.452, -15.986], [5.893, 1.71, -14.024], [1.971, 9.258, -14.033], [5.893, 9.382, -13.982], [3.815, 11.149, -13.968], [0.128, 11.148, -13.97], [1.971, 1.778, -13.978], [5.892, 5.404, -13.938], [3.898, 3.481, -13.925], [0.046, 3.48, -13.924], [1.971, 5.436, -13.866], [3.963, 7.318, -13.695], [7.818, 7.318, -13.694], [5.893, 3.167, -11.973], [3.916, 9.503, -11.922], [0.029, 9.504, -11.921], [1.969, 3.13, -11.864], [1.972, 7.732, -11.851], [5.893, 7.81, -11.819], [7.797, 4.893, -11.84], [3.984, 4.89, -11.838], [5.889, 1.45, -10.089], [1.968, 1.416, -10.01], [3.928, 11.066, -9.981], [0.009, 11.065, -9.981], [1.969, 6.924, -9.617], [5.889, 6.948, -9.6], [7.843, 5.594, -9.595], [3.936, 5.594, -9.595], [5.886, 2.655, -7.932], [1.966, 2.645, -7.899], [-0.003, 9.803, -7.886], [3.935, 9.803, -7.887], [1.966, 8.43, -7.805], [5.886, 8.423, -7.775], [0.006, 4.033, -7.818], [3.925, 4.033, -7.818], [0.003, 0.018, -5.874], [0.004, 5.522, -5.904], [3.924, 0.018, -5.875], [3.922, 5.522, -5.904], [5.884, 6.933, -5.886], [5.884, 1.382, -5.888], [1.963, 6.943, -5.899], [1.963, 1.38, -5.869], [1.96, 2.772, -3.921], [1.96, 8.317, -3.921], [5.881, 2.772, -3.921], [5.881, 8.317, -3.921], [0.0, 9.703, -3.921], [0.0, 4.158, -3.921], [3.921, 9.703, -3.921], [3.921, 4.158, -3.921], [3.921, 5.545, -1.96], [3.921, 0.0, -1.96], [0.0, 5.545, -1.96], [0.0, 0.0, -1.96], [1.96, 1.386, -1.96], [1.96, 6.931, -1.96], [5.881, 1.386, -1.96], [5.881, 6.931, -1.96], [5.881, 8.317, 0.0], [5.881, 2.772, 0.0], [1.96, 8.317, 0.0], [1.96, 2.772, 0.0], [3.921, 4.158, 0.0], [3.921, 9.703, 0.0], [0.0, 4.158, 0.0], [0.0, 9.703, 0.0], [0.0, 0.0, 1.96], [0.0, 5.545, 1.96], [3.921, 0.0, 1.96], [3.921, 5.545, 1.96], [5.881, 6.931, 1.96], [5.881, 1.386, 1.96], [1.96, 6.931, 1.96], [1.96, 1.386, 1.96], [1.96, 2.772, 3.921], [1.96, 8.317, 3.921], [5.881, 2.772, 3.921], [5.881, 8.317, 3.921], [0.0, 9.703, 3.921], [0.0, 4.158, 3.921], [3.921, 9.703, 3.921], [3.921, 4.158, 3.921], [3.918, 5.546, 5.878], [3.913, -0.006, 5.892], [0.007, 5.542, 5.891], [0.002, 0.005, 5.876], [1.967, 1.39, 5.891], [1.952, 6.936, 5.895], [5.884, 1.376, 5.88], [5.876, 6.924, 5.881], [3.981, 4.128, 7.812], [7.78, 9.68, 7.814], [5.803, 8.336, 7.819], [5.964, 2.793, 7.816], [0.075, 4.175, 7.869], [3.844, 9.708, 7.868], [1.905, 8.301, 7.875], [2.006, 2.762, 7.866], [3.84, 5.484, 9.773], [6.031, 7.006, 9.788], [0.097, 10.998, 9.795], [5.716, 1.479, 9.793], [1.992, 6.952, 9.869], [3.891, 11.024, 9.87], [-0.008, 5.482, 9.881], [1.928, 1.445, 9.874], [3.149, 4.234, 11.82], [0.889, 9.908, 11.836], [7.13, 4.235, 11.872], [4.728, 9.995, 11.921], [6.587, 8.231, 11.914], [2.715, 7.939, 12.0], [4.978, 2.446, 11.983], [4.866, 6.222, 12.017], [1.078, 2.334, 12.003], [6.841, 0.656, 12.057], [6.911, 6.194, 13.853], [4.78, 8.099, 13.824], [1.089, 4.282, 13.813], [0.897, 8.109, 13.797], [4.993, 4.316, 13.841], [4.954, 0.668, 13.902], [0.901, 0.639, 13.913], [2.895, 6.194, 13.941], [2.968, 2.381, 13.99], [2.893, 9.99, 14.008], [6.904, 2.492, 14.167], [6.801, 9.905, 14.175], [0.988, 6.194, 15.999], [4.886, 6.195, 16.016], [2.948, 4.35, 16.035], [2.92, 8.036, 16.048], [0.961, 9.891, 16.065], [4.863, 9.897, 16.073], [1.01, 2.501, 16.071], [4.911, 2.504, 16.072], [6.875, 4.398, 16.066], [6.846, 7.996, 16.072], [2.936, 0.659, 16.097], [6.858, 0.659, 16.14], [6.863, 2.513, 18.191], [6.852, 9.875, 18.189], [6.86, 6.205, 18.17], [2.945, 2.505, 18.178], [2.934, 9.881, 18.182], [2.936, 6.205, 18.172], [0.977, 0.647, 18.237], [0.976, 8.042, 18.214], [0.985, 4.359, 18.211], [4.898, 0.646, 18.239], [4.891, 8.036, 18.215], [4.898, 4.363, 18.21], [6.859, 0.635, 20.33], [6.86, 8.052, 20.334], [6.861, 4.354, 20.307], [2.939, 0.633, 20.33], [2.935, 8.052, 20.337], [2.939, 4.355, 20.307], [0.979, 2.496, 20.33], [0.977, 9.883, 20.359], [0.979, 6.207, 20.344], [4.899, 2.494, 20.33], [4.898, 9.884, 20.36], [4.898, 6.206, 20.344], [4.899, 4.346, 22.44], [4.898, 0.628, 22.491], [4.897, 8.063, 22.51], [0.978, 4.349, 22.448], [0.978, 0.63, 22.495], [0.977, 8.054, 22.51], [6.858, 2.483, 22.423], [6.861, 9.887, 22.509], [6.855, 6.206, 22.459], [2.94, 2.485, 22.42], [2.935, 9.887, 22.509], [2.942, 6.206, 22.462]]}}, {"contact_face": "(001)", "contact_strains_percent": [2.5, -3.3], "area_angstrom2": 87.0, "formula": "Al60Ge52Si52Ti28", "electron_barrier_eV": 0.44, "hole_barrier_eV": 0.6, "interface_energy_J_per_m2": 0.88, "k_mesh": [6, 2, 1], "largest_force_eV_per_angstrom": 0.099, "relaxation_settled": true, "thickest_mixed_layer_angstrom": 0.5, "contact_atoms": 88, "contact_atoms_over_3.6_angstrom_from_the_semiconductors": 60, "structure_from_the_learned_potential": {"lattice_angstrom": [[0.0, 5.545, 0.0], [-15.682, 0.0, 0.0], [-3.94, 2.76, 40.771]], "species": ["Al", "Al", "Al", "Al", "Al", "Al", "Al", "Al", "Al", "Al", "Al", "Al", "Al", "Al", "Al", "Al", "Ti", "Ti", "Al", "Ti", "Ti", "Ti", "Ti", "Al", "Si", "Si", "Si", "Ge", "Si", "Ge", "Ge", "Ge", "Ti", "Ti", "Si", "Ge", "Ge", "Ge", "Si", "Ge", "Si", "Si", "Si", "Ge", "Si", "Si", "Si", "Ge", "Ge", "Ge", "Si", "Si", "Si", "Si", "Ge", "Ge", "Ge", "Ge", "Si", "Si", "Si", "Si", "Ge", "Ge", "Ge", "Ge", "Si", "Si", "Si", "Si", "Ge", "Ge", "Ge", "Ge", "Si", "Si", "Si", "Si", "Ge", "Ge", "Ge", "Ge", "Si", "Si", "Si", "Si", "Ge", "Ge", "Ge", "Ge", "Si", "Si", "Si", "Si", "Ge", "Ge", "Ge", "Ge", "Si", "Si", "Si", "Si", "Ge", "Ge", "Ge", "Ge", "Ge", "Ge", "Ge", "Si", "Si", "Ge", "Si", "Si", "Si", "Si", "Ge", "Si", "Ge", "Ge", "Ge", "Si", "Ti", "Ti", "Ge", "Ge", "Ge", "Si", "Ge", "Si", "Si", "Si", "Al", "Ti", "Ti", "Ti", "Ti", "Al", "Ti", "Ti", "Al", "Al", "Al", "Al", "Al", "Al", "Al", "Al", "Al", "Al", "Al", "Al", "Al", "Al", "Al", "Al", "Ti", "Ti", "Ti", "Ti", "Ti", "Ti", "Al", "Al", "Al", "Al", "Al", "Al", "Al", "Al", "Al", "Al", "Al", "Al", "Al", "Al", "Al", "Al", "Al", "Al", "Ti", "Ti", "Ti", "Ti", "Ti", "Ti", "Al", "Al", "Al", "Al", "Al", "Al"], "cartesian_positions_angstrom": [[-10.582, 1.971, -16.151], [-13.232, 2.002, -16.135], [-10.582, 4.806, -16.13], [-5.372, 4.788, -16.12], [-2.755, 2.007, -16.11], [-2.755, 4.784, -16.113], [-13.233, 4.841, -16.115], [-7.984, 1.991, -16.11], [-5.373, 2.026, -16.11], [-0.135, 2.005, -16.091], [-0.137, 4.795, -16.081], [-7.984, 4.763, -16.082], [-11.906, 3.384, -14.324], [-1.388, 3.343, -14.042], [-4.092, 0.596, -14.013], [-6.671, 3.394, -13.981], [-1.484, 0.615, -13.964], [-11.938, 0.635, -13.931], [-9.325, 0.617, -13.923], [-6.683, 0.639, -13.916], [-4.021, 3.404, -13.916], [-9.34, 3.363, -13.914], [-14.451, 3.475, -13.867], [-14.545, 0.705, -13.851], [-5.342, 2.047, -12.174], [-10.664, 2.117, -12.146], [-2.647, 1.998, -12.125], [-8.034, 4.687, -12.07], [-13.119, 2.186, -12.044], [-2.746, 4.732, -12.04], [-0.117, 4.66, -11.999], [-11.85, 4.414, -11.951], [-7.954, 1.973, -11.728], [-5.464, 4.829, -11.714], [-0.024, 0.129, -9.863], [-13.643, 1.352, -9.838], [-9.866, 1.382, -9.83], [-5.842, 1.428, -9.83], [-7.819, 5.536, -9.831], [-2.033, 1.485, -9.799], [-3.844, 5.444, -9.784], [-11.748, 5.428, -9.757], [-13.731, 2.773, -7.897], [-15.671, 4.21, -7.917], [-9.814, 2.742, -7.849], [-5.86, 2.772, -7.842], [-1.945, 2.824, -7.839], [-7.851, 4.13, -7.854], [-11.759, 4.11, -7.793], [-3.91, 4.153, -7.777], [-11.773, 0.008, -5.876], [-7.84, -0.013, -5.889], [-3.912, 0.027, -5.859], [0.011, -0.01, -5.901], [-13.733, 1.402, -5.905], [-9.795, 1.372, -5.878], [-5.887, 1.382, -5.879], [-1.936, 1.395, -5.893], [-9.802, 2.772, -3.921], [-5.881, 2.772, -3.921], [-1.96, 2.772, -3.921], [-13.722, 2.772, -3.921], [-11.762, 4.158, -3.921], [-7.841, 4.158, -3.921], [-3.921, 4.158, -3.921], [0.0, 4.158, -3.921], [-7.841, 0.0, -1.96], [-3.921, 0.0, -1.96], [0.0, 0.0, -1.96], [-11.762, 0.0, -1.96], [-9.802, 1.386, -1.96], [-5.881, 1.386, -1.96], [-1.96, 1.386, -1.96], [-13.722, 1.386, -1.96], [-5.881, 2.772, 0.0], [-1.96, 2.772, 0.0], [-13.722, 2.772, 0.0], [-9.802, 2.772, 0.0], [-7.841, 4.158, 0.0], [-3.921, 4.158, 0.0], [0.0, 4.158, 0.0], [-11.762, 4.158, 0.0], [-3.921, 0.0, 1.96], [0.0, 0.0, 1.96], [-11.762, 0.0, 1.96], [-7.841, 0.0, 1.96], [-5.881, 1.386, 1.96], [-1.96, 1.386, 1.96], [-13.722, 1.386, 1.96], [-9.802, 1.386, 1.96], [-1.96, 2.772, 3.921], [-13.722, 2.772, 3.921], [-9.802, 2.772, 3.921], [-5.881, 2.772, 3.921], [-3.921, 4.158, 3.921], [0.0, 4.158, 3.921], [-11.762, 4.158, 3.921], [-7.841, 4.158, 3.921], [-0.018, 0.007, 5.876], [-11.767, -0.016, 5.891], [-7.839, 0.026, 5.859], [-3.916, -0.013, 5.902], [-1.979, 1.4, 5.904], [-13.722, 1.37, 5.878], [-9.814, 1.38, 5.88], [-5.862, 1.392, 5.892], [-7.84, 4.145, 7.773], [-0.01, 4.106, 7.791], [-11.782, 4.124, 7.854], [-5.876, 2.816, 7.84], [-9.791, 2.768, 7.844], [-3.922, 4.204, 7.917], [-13.746, 2.74, 7.848], [-1.981, 2.768, 7.896], [-15.684, 5.42, 9.755], [-7.782, 5.431, 9.781], [-5.971, 1.475, 9.799], [-11.759, 5.53, 9.83], [-9.776, 1.412, 9.825], [-13.806, 1.376, 9.825], [-1.898, 1.344, 9.836], [-3.961, 0.122, 9.864], [-9.406, 4.816, 11.712], [-11.894, 1.965, 11.734], [-0.106, 4.401, 11.948], [-4.052, 4.655, 12.0], [-6.686, 4.72, 12.032], [-1.378, 2.173, 12.045], [-11.975, 4.674, 12.065], [-6.586, 1.989, 12.121], [-14.605, 2.102, 12.138], [-9.282, 2.04, 12.167], [-2.802, 0.693, 13.856], [-2.711, 3.46, 13.865], [-13.28, 3.346, 13.907], [-7.964, 3.401, 13.91], [-10.624, 0.631, 13.912], [-13.265, 0.602, 13.925], [-0.195, 0.618, 13.925], [-5.423, 0.606, 13.958], [-10.611, 3.385, 13.982], [-8.033, 0.591, 14.01], [-5.329, 3.335, 14.041], [-0.164, 3.368, 14.32], [-11.925, 4.752, 16.081], [-4.077, 4.782, 16.079], [-4.076, 1.994, 16.089], [-9.314, 2.018, 16.108], [-11.925, 1.979, 16.108], [-6.697, 1.999, 16.108], [-1.49, 4.827, 16.111], [-6.696, 4.776, 16.11], [-9.313, 4.78, 16.118], [-14.523, 4.791, 16.126], [-1.491, 1.989, 16.133], [-14.523, 1.957, 16.15], [-5.387, 3.396, 18.23], [-2.78, 0.625, 18.233], [-10.617, 3.385, 18.234], [-8.005, 0.625, 18.234], [-0.164, 3.384, 18.239], [-13.231, 0.59, 18.239], [-2.782, 3.4, 18.25], [-0.167, 0.61, 18.28], [-8.003, 3.396, 18.257], [-5.393, 0.623, 18.252], [-13.229, 3.369, 18.26], [-10.62, 0.611, 18.252], [-4.085, 4.784, 20.384], [-1.472, 2.005, 20.383], [-9.31, 4.776, 20.386], [-6.696, 2.01, 20.385], [-14.537, 4.763, 20.384], [-11.922, 1.99, 20.385], [-4.085, 2.011, 20.385], [-1.472, 4.776, 20.386], [-9.31, 2.003, 20.385], [-6.696, 4.782, 20.385], [-14.537, 1.99, 20.385], [-11.922, 4.762, 20.386], [-8.004, 3.395, 22.533], [-5.386, 0.623, 22.538], [-13.231, 3.363, 22.529], [-10.617, 0.611, 22.534], [-2.779, 3.397, 22.534], [-0.164, 0.613, 22.529], [-5.392, 3.394, 22.518], [-2.782, 0.627, 22.521], [-10.62, 3.382, 22.521], [-8.003, 0.621, 22.515], [-0.167, 3.383, 22.491], [-13.23, 0.597, 22.512]]}, "structure_relaxed_in_r2scan": {"lattice_angstrom": [[0.0, 5.545, 0.0], [-15.682, 0.0, 0.0], [-3.939, 2.755, 40.698]], "species": ["Al", "Al", "Al", "Al", "Al", "Al", "Al", "Al", "Al", "Al", "Al", "Al", "Al", "Al", "Al", "Al", "Ti", "Ti", "Al", "Ti", "Ti", "Ti", "Ti", "Al", "Si", "Si", "Si", "Ge", "Si", "Ge", "Ge", "Ge", "Ti", "Ti", "Si", "Ge", "Ge", "Ge", "Si", "Ge", "Si", "Si", "Si", "Ge", "Si", "Si", "Si", "Ge", "Ge", "Ge", "Si", "Si", "Si", "Si", "Ge", "Ge", "Ge", "Ge", "Si", "Si", "Si", "Si", "Ge", "Ge", "Ge", "Ge", "Si", "Si", "Si", "Si", "Ge", "Ge", "Ge", "Ge", "Si", "Si", "Si", "Si", "Ge", "Ge", "Ge", "Ge", "Si", "Si", "Si", "Si", "Ge", "Ge", "Ge", "Ge", "Si", "Si", "Si", "Si", "Ge", "Ge", "Ge", "Ge", "Si", "Si", "Si", "Si", "Ge", "Ge", "Ge", "Ge", "Ge", "Ge", "Ge", "Si", "Si", "Ge", "Si", "Si", "Si", "Si", "Ge", "Si", "Ge", "Ge", "Ge", "Si", "Ti", "Ti", "Ge", "Ge", "Ge", "Si", "Ge", "Si", "Si", "Si", "Al", "Ti", "Ti", "Ti", "Ti", "Al", "Ti", "Ti", "Al", "Al", "Al", "Al", "Al", "Al", "Al", "Al", "Al", "Al", "Al", "Al", "Al", "Al", "Al", "Al", "Ti", "Ti", "Ti", "Ti", "Ti", "Ti", "Al", "Al", "Al", "Al", "Al", "Al", "Al", "Al", "Al", "Al", "Al", "Al", "Al", "Al", "Al", "Al", "Al", "Al", "Ti", "Ti", "Ti", "Ti", "Ti", "Ti", "Al", "Al", "Al", "Al", "Al", "Al"], "cartesian_positions_angstrom": [[-10.579, 1.954, -16.141], [-13.236, 1.99, -16.116], [-10.581, 4.811, -16.126], [-5.371, 4.8, -16.097], [-2.752, 2.008, -16.091], [-2.758, 4.814, -16.094], [-13.231, 4.84, -16.106], [-7.979, 1.998, -16.088], [-5.37, 2.038, -16.097], [-0.138, 2.004, -16.074], [-0.139, 4.807, -16.053], [-7.98, 4.766, -16.081], [-11.888, 3.398, -14.348], [-1.388, 3.339, -14.077], [-4.088, 0.6, -13.986], [-6.664, 3.4, -13.988], [-1.486, 0.608, -13.932], [-11.937, 0.661, -13.932], [-9.331, 0.612, -13.957], [-6.689, 0.647, -13.901], [-4.038, 3.42, -13.893], [-9.32, 3.336, -13.911], [-14.445, 3.481, -13.834], [-14.55, 0.717, -13.841], [-5.34, 2.06, -12.133], [-10.693, 2.133, -12.144], [-2.588, 2.042, -12.101], [-8.055, 4.673, -12.074], [-13.132, 2.201, -12.019], [-2.733, 4.678, -11.998], [-0.092, 4.647, -11.99], [-11.904, 4.443, -11.951], [-7.989, 1.983, -11.754], [-5.487, 4.889, -11.696], [-0.013, 0.131, -9.851], [-13.645, 1.378, -9.809], [-9.898, 1.415, -9.839], [-5.792, 1.395, -9.838], [-7.849, 5.544, -9.857], [-2.03, 1.477, -9.779], [-3.782, 5.391, -9.774], [-11.761, 5.442, -9.736], [-13.73, 2.787, -7.875], [-15.674, 4.218, -7.91], [-9.818, 2.76, -7.848], [-5.852, 2.759, -7.846], [-1.931, 2.81, -7.816], [-7.844, 4.136, -7.879], [-11.763, 4.123, -7.78], [-3.896, 4.128, -7.773], [-11.769, 0.017, -5.872], [-7.837, -0.019, -5.896], [-3.91, 0.016, -5.864], [0.015, -0.014, -5.894], [-13.736, 1.405, -5.899], [-9.789, 1.377, -5.884], [-5.888, 1.373, -5.882], [-1.929, 1.384, -5.886], [-9.802, 2.772, -3.921], [-5.881, 2.772, -3.921], [-1.96, 2.772, -3.921], [-13.722, 2.772, -3.921], [-11.762, 4.158, -3.921], [-7.841, 4.158, -3.921], [-3.921, 4.158, -3.921], [0.0, 4.158, -3.921], [-7.841, 0.0, -1.96], [-3.921, 0.0, -1.96], [0.0, 0.0, -1.96], [-11.762, 0.0, -1.96], [-9.802, 1.386, -1.96], [-5.881, 1.386, -1.96], [-1.96, 1.386, -1.96], [-13.722, 1.386, -1.96], [-5.881, 2.772, 0.0], [-1.96, 2.772, 0.0], [-13.722, 2.772, 0.0], [-9.802, 2.772, 0.0], [-7.841, 4.158, 0.0], [-3.921, 4.158, 0.0], [0.0, 4.158, 0.0], [-11.762, 4.158, 0.0], [-3.921, 0.0, 1.96], [0.0, 0.0, 1.96], [-11.762, 0.0, 1.96], [-7.841, 0.0, 1.96], [-5.881, 1.386, 1.96], [-1.96, 1.386, 1.96], [-13.722, 1.386, 1.96], [-9.802, 1.386, 1.96], [-1.96, 2.772, 3.921], [-13.722, 2.772, 3.921], [-9.802, 2.772, 3.921], [-5.881, 2.772, 3.921], [-3.921, 4.158, 3.921], [0.0, 4.158, 3.921], [-11.762, 4.158, 3.921], [-7.841, 4.158, 3.921], [-0.013, 0.014, 5.875], [-11.763, -0.021, 5.898], [-7.836, 0.013, 5.867], [-3.911, -0.017, 5.897], [-1.979, 1.402, 5.899], [-13.716, 1.374, 5.884], [-9.814, 1.371, 5.883], [-5.855, 1.381, 5.886], [-7.826, 4.121, 7.776], [-0.011, 4.117, 7.782], [-11.774, 4.131, 7.881], [-5.862, 2.803, 7.82], [-9.783, 2.753, 7.849], [-3.922, 4.212, 7.912], [-13.748, 2.753, 7.851], [-1.978, 2.78, 7.879], [-15.694, 5.433, 9.741], [-7.716, 5.381, 9.781], [-5.964, 1.469, 9.785], [-11.783, 5.535, 9.862], [-9.725, 1.386, 9.842], [-13.832, 1.408, 9.844], [-1.897, 1.368, 9.813], [-3.948, 0.121, 9.857], [-9.428, 4.876, 11.701], [-11.928, 1.97, 11.762], [-0.16, 4.432, 11.958], [-4.031, 4.634, 11.997], [-6.672, 4.666, 12.006], [-1.389, 2.189, 12.027], [-11.995, 4.66, 12.082], [-6.525, 2.028, 12.109], [-14.633, 2.122, 12.154], [-9.28, 2.049, 12.14], [-2.808, 0.702, 13.852], [-2.704, 3.466, 13.844], [-13.26, 3.322, 13.922], [-7.978, 3.406, 13.902], [-10.629, 0.634, 13.911], [-13.272, 0.598, 13.967], [-0.195, 0.648, 13.942], [-5.426, 0.595, 13.943], [-10.604, 3.387, 13.998], [-8.028, 0.587, 13.994], [-5.328, 3.326, 14.087], [-0.146, 3.385, 14.357], [-11.92, 4.751, 16.094], [-4.079, 4.793, 16.066], [-4.078, 1.99, 16.088], [-9.311, 2.023, 16.111], [-11.919, 1.982, 16.101], [-6.692, 1.995, 16.105], [-1.488, 4.824, 16.12], [-6.698, 4.8, 16.108], [-9.311, 4.786, 16.11], [-14.521, 4.795, 16.14], [-1.494, 1.976, 16.129], [-14.519, 1.939, 16.154], [-5.392, 3.407, 18.213], [-2.779, 0.619, 18.211], [-10.618, 3.39, 18.22], [-8.003, 0.637, 18.219], [-0.166, 3.366, 18.22], [-13.229, 0.6, 18.226], [-2.782, 3.395, 18.238], [-0.165, 0.596, 18.273], [-8.002, 3.408, 18.239], [-5.393, 0.633, 18.241], [-13.228, 3.372, 18.25], [-10.615, 0.619, 18.238], [-4.089, 4.785, 20.358], [-1.473, 1.997, 20.356], [-9.305, 4.781, 20.357], [-6.694, 2.017, 20.358], [-14.541, 4.759, 20.357], [-11.92, 1.995, 20.357], [-4.089, 2.013, 20.359], [-1.473, 4.77, 20.361], [-9.305, 2.009, 20.361], [-6.694, 4.789, 20.36], [-14.541, 1.987, 20.361], [-11.92, 4.768, 20.361], [-8.002, 3.408, 22.496], [-5.391, 0.633, 22.503], [-13.229, 3.372, 22.49], [-10.617, 0.617, 22.496], [-2.778, 3.391, 22.505], [-0.165, 0.593, 22.496], [-5.392, 3.404, 22.477], [-2.782, 0.622, 22.481], [-10.615, 3.39, 22.481], [-8.002, 0.635, 22.479], [-0.164, 3.368, 22.445], [-13.228, 0.599, 22.468]]}}], "notes_on_the_results": {"notes": ["in 1 of its 3 cells the two crystals have mixed, so the interface isn't abrupt: the barrier there is that of the mixed layer found, and not of the contact's own crystal and face, and the interface energy includes the heat of that reaction, as far as this thin cell and short search let it go", "the search could add or remove atoms at the chemical potentials given, as if from a reservoir, and the interface energy includes what that gained; had the two crystals been their only source, with pure elements left over, the same cells would give 1.29 J/m², or less if those elements reacted in turn"]}, "run_times": ["structure search with the learned potential PET-MAD, 3 runs (176 to 192 atoms): 592 to 957 s each on 16 vCPUs (AMD EPYC, Intel Xeon).", "r²SCAN relaxation in our DFT code, 3 runs (176 to 192 atoms): 199 to 457 s each on 16 vCPUs (AMD EPYC, Intel Xeon).", "r²SCAN single point in our DFT code (176 atoms): 1,077 s on 16 vCPUs (Intel Xeon).", "r²SCAN single point in our DFT code, 2 runs (190 to 192 atoms): 116 to 426 s each on 16 vCPUs (Intel Xeon)."]}